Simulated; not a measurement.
{"formula": "Ag2CuO2", "space_group": "Immm", "property": "band gap", "method": {"name": "HSE06, without phonons or spin–orbit coupling", "program": "dft", "known_error": "In our tests on nine magnetic oxides of copper, HSE06's gap was always wider than the measured one, by 1.4 eV on average."}, "notes": ["Whether the gap is direct is judged in the zone of the magnetic cell, which is 4 times as large as the crystal's primitive cell and folds its bands.", "The remaining notes are on the crystal's structure and ground state.", "r²SCAN binds monovalent Cu in oxides too weakly against divalent Cu and the metal, by about 0.1 eV for each Cu atom in our test against measurement. So it makes Cu₂O unstable against CuO and Cu, though the real one is stable.", "Without a U, r²SCAN can turn an insulating oxide or halide with moments into a metal.", "r²SCAN can give a metal moments that are too large, or that the real one lacks, and can choose the wrong order."], "structure": {"cell": {"a": 2.907, "b": 4.47, "c": 9.913}, "sites": [["Ag", "4i", 0, 0, 0.3524], ["Cu", "2a", 0, 0, 0], ["O", "4j", 0.5, 0, 0.1315]], "relaxed_in": "r²SCAN", "starting_structure": "a calculated one from the Materials Project"}, "values": {"band_gap_eV": 0.13, "gap_type": "indirect", "least_direct_gap_eV": 0.29, "sizes_of_the_largest_moments_within_atomic_spheres_μB": {"Cu": 0.68, "O": 0.16}}, "ground_state": {"method": "r²SCAN", "program": "dft", "energy_above_hull_meV_per_atom": 54, "band_gap_eV": 0.0, "magnetic_order": "antiferromagnetic"}, "run_times": {"this_property": ["HSE06 single point with band energies, 5 runs (20 atoms, 60 k-points, spin-polarised): from 2.2 min (bands at 11 k-points) to 3.0 min (bands at 15 k-points) on 16 vCPUs (AMD EPYC), summing to 14 min.", "PBEsol+U single point, 2 runs (20 atoms, 12 k-points, spin-polarised): 11 to 15 s each on 4 vCPUs (AMD EPYC).", "PBEsol+U search for the lowest filling of the orbitals (20 atoms, 12 k-points, spin-polarised, light settings): 26 s on 4 vCPUs (AMD EPYC).", "Together these used 3.7 vCPU-hours."]}}